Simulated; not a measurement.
{"formula": "MgRh2Al2", "space_group": "P4/mbm", "property": "electric field gradients and quadrupole couplings", "method": {"name": "r²SCAN", "program": "dft", "known_error": "In our tests on 74 crystals, 83 quadrupole couplings of various elements lay typically 10% from the measured ones, and within 25% four times in five, though small ones can be far off."}, "notes": ["The gradients are for atoms at rest. Vzz is the tensor's principal value of largest size. A coupling is the size of eQVzz/h, for the isotope's tabulated quadrupole moment Q (Stone, IAEA, INDC(NDS)-0833, 2021)."], "caution": "Some of these results are doubtful; see the notes after them.", "values": {"sites": {"Mg": {"Vzz_1e21_V_per_m2": 1.08, "asymmetry": 0.0, "isotope": "25Mg", "quadrupole_coupling_size_MHz": 5.19, "highest_NQR_line_MHz": 1.56}, "Rh": {"Vzz_1e21_V_per_m2": -10.2, "asymmetry": 0.11}, "Al": {"Vzz_1e21_V_per_m2": -1.54, "asymmetry": 0.08, "Vzz_axis": "at right angles to c (towards a neighbouring Al)", "isotope": "27Al", "quadrupole_coupling_size_MHz": 5.45, "highest_NQR_line_MHz": 1.63}}}, "structure": {"cell": {"a": 7.161, "c": 2.876}, "sites": [["Mg", "2a", 0, 0, 0], ["Rh", "4h", 0.1628, 0.6628, 0.5], ["Al", "4g", 0.3676, 0.8676, 0]], "relaxed_in": "r²SCAN", "starting_structure": "a calculated one from the Alexandria database"}, "ground_state": {"method": "r²SCAN", "program": "dft", "energy_above_hull_meV_per_atom": 69, "magnetic_order": "none"}, "notes_on_the_results": {"notes": ["Among the atoms of Al, Vzz lies along 2 different directions.", "By Löwdin's projections, Al's p orbital along the axis of Vzz holds 0.83 electrons, and the two across it 0.80 each on average. These counts move charge from anions to cations, so they compare only between sites with like neighbours, and to about 0.03 electron. In our tests an imbalance of under 0.2 electron followed the gradient poorly.", "At Mg and Rh, a coarser mesh of k-points may change the gradient by up to a quarter, or by 0.04 × 10²¹ V/m² where it is small."]}, "run_times": {"this_property": ["r²SCAN single point with electric field gradients (10 atoms, 2,560 k-points): 10 s on 16 vCPUs (AMD EPYC).", "r²SCAN single point with electric field gradients (10 atoms, 1,274 k-points): 20 s on 4 vCPUs (AMD EPYC).", "r²SCAN single point (10 atoms, 576 k-points): 15 s on 4 vCPUs (AMD EPYC).", "Together these used 5.0 vCPU-minutes."]}}